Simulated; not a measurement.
{"series": "Responses to fields and strains: ZrO2 with 2 X on cation sites and 2 Ta on cation sites, in a cell of 32 formula units, as a (001) film at +2% strain", "what_changes": "the element X", "about": "These values are gathered from the members' own records, and the series may have further members that aren't given here. A pair of members is compared in the methods that have both. The methods disagree on it if two put it in opposite orders, each by more than any stated margin, and it's otherwise too close to tell if one is within that margin. Signs are counted likewise. A percentage is null where the mean size is within the margin. Agreement between methods doesn't show that they're right.", "quantities": [{"quantity": "the polar phase's static permittivity normal to the film", "methods_and_checks": ["DFT, for one domain at 0 K, from structures that the learned potential PET-MAD proposed. Each functional has its own relaxations. Against measurements, the static permittivity of stress-free cells in r²SCAN+rVV10 had errors of −31 to +145% (8 values) in HfO2 and its alloys and −11 to +27% (6 values) in ZrO2 and its alloys."], "members": [{"member": "Y", "r²SCAN+rVV10": 29.7, "r²SCAN": 32.1, "PBEsol": 30.2, "LDA": 27.4}, {"member": "La", "r²SCAN+rVV10": 32.3, "r²SCAN": 35.6, "PBEsol": 32.7, "LDA": 29.4}, {"member": "Al", "note": "No value in r²SCAN+rVV10. It distorted past our own limits for counting it as that phase, or changed its variant."}], "agreement": {"margin": 0.3, "all methods": {"on_each_member's_sign": {"agree": 2, "disagree": 0}, "on_each_pair's_order": {"agree": 1, "disagree": 0}}, "r²SCAN against r²SCAN+rVV10": {"on_each_member's_sign": {"agree": 2, "disagree": 0}, "on_each_pair's_order": {"agree": 1, "disagree": 0}, "mean_difference": 2.85, "mean_absolute_difference_as_percent_of_the_mean_size": 9.2, "mean_absolute_difference_in_changes_between_members_as_percent_of_their_mean_size": 34.6}, "PBEsol against r²SCAN+rVV10": {"on_each_member's_sign": {"agree": 2, "disagree": 0}, "on_each_pair's_order": {"agree": 1, "disagree": 0}, "mean_difference": 0.45, "mean_absolute_difference_as_percent_of_the_mean_size": 1.5, "mean_absolute_difference_in_changes_between_members_as_percent_of_their_mean_size": 3.8}, "LDA against r²SCAN+rVV10": {"on_each_member's_sign": {"agree": 2, "disagree": 0}, "on_each_pair's_order": {"agree": 1, "disagree": 0}, "mean_difference": -2.6, "mean_absolute_difference_as_percent_of_the_mean_size": 8.4, "mean_absolute_difference_in_changes_between_members_as_percent_of_their_mean_size": 23.1}}}, {"quantity": "the polar phase's e33, in C/m²", "methods_and_checks": ["DFT, for one domain at 0 K, from structures that the learned potential PET-MAD proposed. Each functional has its own relaxations. Signs are for an axis along the polarisation, as counted from the fluorite structure. This quantity wasn't checked against measurements in HfO2 or ZrO2."], "members": [{"member": "Y", "r²SCAN+rVV10": -2.4, "r²SCAN": -2.54, "PBEsol": -2.25, "LDA": -2.36}, {"member": "La", "r²SCAN+rVV10": -2.62, "r²SCAN": -2.76, "PBEsol": -2.41, "LDA": -2.5}, {"member": "Al", "note": "No value in r²SCAN+rVV10. It distorted past our own limits for counting it as that phase, or changed its variant."}], "agreement": {"margin": 0.015, "all methods": {"on_each_member's_sign": {"agree": 2, "disagree": 0}, "on_each_pair's_order": {"agree": 1, "disagree": 0}}, "r²SCAN against r²SCAN+rVV10": {"on_each_member's_sign": {"agree": 2, "disagree": 0}, "on_each_pair's_order": {"agree": 1, "disagree": 0}, "mean_difference": -0.14, "mean_absolute_difference_as_percent_of_the_mean_size": 5.6, "mean_absolute_difference_in_changes_between_members_as_percent_of_their_mean_size": 0.0}, "PBEsol against r²SCAN+rVV10": {"on_each_member's_sign": {"agree": 2, "disagree": 0}, "on_each_pair's_order": {"agree": 1, "disagree": 0}, "mean_difference": 0.18, "mean_absolute_difference_as_percent_of_the_mean_size": 7.2, "mean_absolute_difference_in_changes_between_members_as_percent_of_their_mean_size": 27.3}, "LDA against r²SCAN+rVV10": {"on_each_member's_sign": {"agree": 2, "disagree": 0}, "on_each_pair's_order": {"agree": 1, "disagree": 0}, "mean_difference": 0.08, "mean_absolute_difference_as_percent_of_the_mean_size": 3.2, "mean_absolute_difference_in_changes_between_members_as_percent_of_their_mean_size": 36.4}}}, {"quantity": "the polar phase's d33 with its plane clamped, in pm/V", "methods_and_checks": ["DFT, for one domain at 0 K, from structures that the learned potential PET-MAD proposed. Each functional has its own relaxations. Signs are for an axis along the polarisation, as counted from the fluorite structure. This quantity wasn't checked against measurements in HfO2 or ZrO2."], "members": [{"member": "Y", "note": "Its own record lists a doubt. The polar phase's softest strain has a modulus of 61 GPa in r²SCAN+rVV10, 41 GPa in r²SCAN, 58 GPa in PBEsol and 73 GPa in LDA, so the constants d that involve it are uncertain.", "r²SCAN+rVV10": -7.21, "r²SCAN": -8.21, "PBEsol": -6.96, "LDA": -7.17}, {"member": "La", "note": "Its own record lists a doubt. The polar phase's softest strain has a modulus of 51 GPa in r²SCAN+rVV10, 28 GPa in r²SCAN, 50 GPa in PBEsol and 65 GPa in LDA, so the constants d that involve it are uncertain.", "r²SCAN+rVV10": -8.23, "r²SCAN": -10.31, "PBEsol": -7.75, "LDA": -7.95}, {"member": "Al", "note": "No value in r²SCAN+rVV10. It distorted past our own limits for counting it as that phase, or changed its variant."}], "agreement": {"margin": 0.05, "all methods": {"on_each_member's_sign": {"agree": 2, "disagree": 0}, "on_each_pair's_order": {"agree": 1, "disagree": 0}}, "r²SCAN against r²SCAN+rVV10": {"on_each_member's_sign": {"agree": 2, "disagree": 0}, "on_each_pair's_order": {"agree": 1, "disagree": 0}, "mean_difference": -1.54, "mean_absolute_difference_as_percent_of_the_mean_size": 19.9, "mean_absolute_difference_in_changes_between_members_as_percent_of_their_mean_size": 105.9}, "PBEsol against r²SCAN+rVV10": {"on_each_member's_sign": {"agree": 2, "disagree": 0}, "on_each_pair's_order": {"agree": 1, "disagree": 0}, "mean_difference": 0.365, "mean_absolute_difference_as_percent_of_the_mean_size": 4.7, "mean_absolute_difference_in_changes_between_members_as_percent_of_their_mean_size": 22.5}, "LDA against r²SCAN+rVV10": {"on_each_member's_sign": {"agree": 2, "disagree": 0}, "on_each_pair's_order": {"agree": 1, "disagree": 0}, "mean_difference": 0.16, "mean_absolute_difference_as_percent_of_the_mean_size": 2.1, "mean_absolute_difference_in_changes_between_members_as_percent_of_their_mean_size": 23.5}}}, {"quantity": "the monoclinic phase's static permittivity normal to the film, with its long axis (when stress-free) in the film's plane and its twofold axis in the film's plane", "methods_and_checks": ["DFT, for one domain at 0 K, from structures that the learned potential PET-MAD proposed. Each functional has its own relaxations. Against measurements, the static permittivity of stress-free cells in r²SCAN+rVV10 had errors of −31 to +145% (8 values) in HfO2 and its alloys and −11 to +27% (6 values) in ZrO2 and its alloys."], "members": [{"member": "Y", "r²SCAN+rVV10": 22.7, "r²SCAN": 23.3, "PBEsol": 23.8, "LDA": 22.3}, {"member": "La", "r²SCAN+rVV10": 25.2, "r²SCAN": 25.8, "PBEsol": 25.5, "LDA": 24.0}, {"member": "Al", "r²SCAN+rVV10": 22.5, "r²SCAN": 22.9, "PBEsol": 23.4, "LDA": 22.1}], "agreement": {"margin": 0.2, "all methods": {"on_each_member's_sign": {"agree": 3, "disagree": 0}, "on_each_pair's_order": {"agree": 2, "disagree": 0, "too_close_to_tell": 1}}, "r²SCAN against r²SCAN+rVV10": {"on_each_member's_sign": {"agree": 3, "disagree": 0}, "on_each_pair's_order": {"agree": 2, "disagree": 0, "too_close_to_tell": 1}, "mean_difference": 0.533, "mean_absolute_difference_as_percent_of_the_mean_size": 2.3, "mean_absolute_difference_in_changes_between_members_as_percent_of_their_mean_size": 7.4}, "PBEsol against r²SCAN+rVV10": {"on_each_member's_sign": {"agree": 3, "disagree": 0}, "on_each_pair's_order": {"agree": 2, "disagree": 0, "too_close_to_tell": 1}, "mean_difference": 0.767, "mean_absolute_difference_as_percent_of_the_mean_size": 3.3, "mean_absolute_difference_in_changes_between_members_as_percent_of_their_mean_size": 29.6}, "LDA against r²SCAN+rVV10": {"on_each_member's_sign": {"agree": 3, "disagree": 0}, "on_each_pair's_order": {"agree": 2, "disagree": 0, "too_close_to_tell": 1}, "mean_difference": -0.667, "mean_absolute_difference_as_percent_of_the_mean_size": 2.8, "mean_absolute_difference_in_changes_between_members_as_percent_of_their_mean_size": 29.6}}}, {"quantity": "the tetragonal phase's static permittivity normal to the film, with its fourfold axis in the film's plane", "methods_and_checks": ["DFT, for one domain at 0 K, from structures that the learned potential PET-MAD proposed. Each functional has its own relaxations. Against measurements, the static permittivity of stress-free cells in r²SCAN+rVV10 had errors of −31 to +145% (8 values) in HfO2 and its alloys and −11 to +27% (6 values) in ZrO2 and its alloys."], "members": [{"member": "La", "note": "In every method the tetragonal cell has distorted with the cell's own period, and only 43 to 50% of the Hf and Zr that could have eight bonds keep them. That can halve its permittivity.", "r²SCAN+rVV10": 57.2, "PBEsol": 52.5, "LDA": 43.8}, {"member": "Al", "note": "In every method the tetragonal cell has distorted with the cell's own period, and only 25 to 36% of the Hf and Zr that could have eight bonds keep them. That can halve its permittivity.", "r²SCAN+rVV10": 33.8, "r²SCAN": 31.9, "LDA": 33.6}], "agreement": {"margin": 0.4, "all methods": {"on_each_member's_sign": {"agree": 2, "disagree": 0}, "on_each_pair's_order": {"agree": 1, "disagree": 0}}, "LDA against r²SCAN+rVV10": {"on_each_member's_sign": {"agree": 2, "disagree": 0}, "on_each_pair's_order": {"agree": 1, "disagree": 0}, "mean_difference": -6.8, "mean_absolute_difference_as_percent_of_the_mean_size": 14.9, "mean_absolute_difference_in_changes_between_members_as_percent_of_their_mean_size": 56.4}}}]}